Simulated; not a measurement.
{"formula": "NbW2", "space_group": "I4/mmm", "property": "Bader charges", "method": {"name": "r²SCAN, with Bader's analysis of the density", "program": "our DFT code", "known_error": "In our tests on over 100 crystals, our DFT code's and VASP's mean charges of an element differed by 0.01 e in the median, and by about 0.3 e at most, in perchlorates, where our DFT code's match a calculation with all the electrons."}, "notes": ["A Bader charge is not an oxidation state: in a salt it's usually smaller, and in an alloy it also counts how the atoms share the space.", "Our own script averages the atoms' charges, and gives any maximum of the density on a bond between two like atoms of a non-metal or metalloid to those atoms.", "Electrons between the atoms, as in an electride, count as an atom's unless the density has a maximum there.", "The values leave out spin–orbit coupling."], "structure": {"cell": {"a": 3.202, "c": 9.661}, "sites": [["Nb", "2a", 0, 0, 0], ["W", "4e", 0, 0, 0.3296]], "relaxed_in": "r²SCAN", "starting_structure": "a calculated one from the Alexandria database"}, "values": {"mean_charges_e": {"Nb": 0.73, "W": -0.37}, "mean_basin_volumes_Å3": {"Nb": 14.1, "W": 17.7}}, "ground_state": {"method": "r²SCAN", "program": "our DFT code", "energy_above_hull_meV_per_atom": 1, "magnetic_order": "none"}, "run_times": {"this_property": ["Our DFT code, r²SCAN single point with Bader charges (3 atoms, 4,608 k-points): 15 s on 4 vCPUs (AMD EPYC)."]}}